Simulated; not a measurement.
{"formula": "CaLa2S4", "space_group": "I-42d", "property": "phonon spectrum", "method": {"name": "harmonic phonons by finite displacements in r²SCAN", "program": "The DFT code for the forces and phonopy 4.13 for the interpolation, with our own scripts for the force constants and sums", "known_error": "In our tests of r²SCAN on insulators without moments, the highest optical frequency at Γ, without any longitudinal shift, was typically 1.3% from the measured one (91 crystals) and the entropy at 298 K 1.2% (62), with nine in ten within about 6 and 4%, but one soft polar mode was 30% too low."}, "notes": ["The force constants are from frozen waves at 4 distinct wavevectors, on a superlattice that is at least 15 Å across.", "The LO–TO splitting is from Born charges and ε∞ found by perturbation theory with r²SCAN.", "The optical frequencies at Γ are without the shift of the longitudinal modes.", "The sums over the modes are given whether or not the crystal survives to each temperature, and leave out anharmonicity and thermal expansion.", "An instability between the calculated wavevectors could be missed, as could a weak one to a uniform strain.", "The Debye temperature is that of a Debye spectrum with the same mean frequency, and can lie far from the usual one, which rests on the sound waves.", "The dispersion's lines are in the reciprocal axes of the conventional cell, and run from Γ up to the wave that doubles the primitive cell. A point with * is interpolated, which is least sure for the lowest branches, and can make a real mode imaginary. At ζ = 0 the longitudinal modes have their shift for that direction.", "Wavevectors q are in the reciprocal axes of the conventional cell.", "The remaining notes are on the crystal's structure and ground state.", "The gap in r²SCAN is typically 20 to 30% too narrow, by our tests."], "values": {"has_imaginary_modes": false, "highest_frequency_cm-1": 314, "optical_frequencies_at_gamma_cm-1": [81, 81, 84, 87, 87, 93, 116, 116, 125, 132, 132, 136, 137, 158, 158, 165, 170, 173, 184, 184, 195, 196, 196, 203, 203, 211, 211, 214, 220, 225, 233, 233, 249, 252, 261, 262, 287, 287, 291], "highest_longitudinal_frequency_at_gamma_cm-1": 314, "frequencies_at_zone_boundary_cm-1": {"q = (1/2, 0, 1/2)": [58, 62, 70, 75, 81, 85, 94, 98, 108, 109, 118, 124, 126, 129, 138, 141, 157, 160, 162, 167, 181, 185, 187, 193, 195, 196, 203, 203, 204, 210, 234, 235, 242, 242, 250, 251, 256, 257, 278, 283, 291, 302], "q = (1/2, 1/2, 0)": [64, 64, 70, 70, 84, 84, 92, 92, 104, 104, 113, 113, 138, 138, 148, 148, 150, 150, 166, 166, 180, 180, 182, 182, 195, 195, 204, 204, 212, 212, 236, 236, 246, 246, 252, 252, 257, 257, 272, 272, 302, 302], "q = (0, 0, 1)": [70, 70, 73, 73, 85, 85, 88, 88, 88, 88, 130, 130, 137, 137, 138, 138, 160, 160, 174, 174, 190, 190, 192, 192, 193, 193, 202, 202, 205, 205, 224, 224, 232, 232, 239, 239, 264, 264, 286, 286, 290, 290]}, "dispersion_cm-1": {"(ζ, 0, 0)": {"ζ = 0": [0, 0, 0, 81, 81, 84, 87, 88, 93, 116, 117, 125, 132, 136, 137, 141, 158, 162, 165, 170, 173, 184, 186, 195, 196, 200, 203, 209, 211, 215, 220, 225, 230, 233, 249, 252, 261, 262, 283, 287, 291, 314], "ζ = 1/2*": [46, 47, 73, 78, 80, 86, 90, 92, 98, 111, 111, 121, 127, 132, 145, 148, 156, 165, 166, 174, 176, 181, 187, 188, 194, 197, 199, 201, 203, 214, 232, 232, 241, 246, 249, 249, 255, 258, 277, 279, 293, 308], "ζ = 1": [70, 70, 73, 73, 85, 85, 88, 88, 88, 88, 130, 130, 137, 137, 138, 138, 160, 160, 174, 174, 190, 190, 192, 192, 193, 193, 202, 202, 205, 205, 224, 224, 232, 232, 239, 239, 264, 264, 286, 286, 290, 290]}, "(ζ, ζ, 0)": {"ζ = 0": [0, 0, 0, 81, 81, 84, 87, 88, 93, 116, 117, 125, 132, 136, 137, 141, 158, 162, 165, 170, 173, 184, 186, 195, 196, 200, 203, 209, 211, 215, 220, 225, 230, 233, 249, 252, 261, 262, 283, 287, 291, 314], "ζ = 1/4*": [34, 42, 63, 76, 82, 85, 87, 91, 94, 112, 118, 120, 131, 132, 139, 143, 160, 161, 164, 172, 174, 186, 186, 189, 190, 192, 203, 205, 207, 217, 226, 236, 237, 240, 250, 253, 255, 261, 278, 281, 295, 311], "ζ = 1/2": [64, 64, 70, 70, 84, 84, 92, 92, 104, 104, 113, 113, 138, 138, 148, 148, 150, 150, 166, 166, 180, 180, 182, 182, 195, 195, 204, 204, 212, 212, 236, 236, 246, 246, 252, 252, 257, 257, 272, 272, 302, 302]}, "(0, 0, ζ)": {"ζ = 0": [0, 0, 0, 81, 84, 84, 87, 87, 93, 116, 116, 125, 132, 132, 137, 148, 158, 158, 170, 173, 178, 184, 184, 196, 196, 203, 203, 211, 211, 214, 220, 225, 233, 233, 249, 252, 261, 262, 287, 287, 291, 301], "ζ = 1/2*": [48, 48, 68, 76, 88, 88, 88, 92, 105, 112, 112, 127, 129, 129, 138, 146, 148, 148, 177, 182, 183, 183, 191, 195, 195, 205, 205, 205, 209, 209, 218, 231, 237, 237, 238, 243, 258, 263, 286, 286, 290, 297], "ζ = 1": [70, 70, 73, 73, 85, 85, 88, 88, 88, 88, 130, 130, 137, 137, 138, 138, 160, 160, 174, 174, 190, 190, 192, 192, 193, 193, 202, 202, 205, 205, 224, 224, 232, 232, 239, 239, 264, 264, 286, 286, 290, 290]}}, "density_of_states": {"bin_width_cm-1": 20, "percent_of_modes": [0, 1, 2, 7, 10, 6, 8, 8, 8, 12, 9, 7, 11, 4, 5, 2]}, "mean_frequency_cm-1": 174, "mean_frequency_by_element_cm-1": {"Ca": 157, "La": 111, "S": 210}, "debye_temperature_of_the_mean_frequency_K": 335, "widest_gap_cm-1": 0, "zero_point_energy_meV_per_atom": 32.4, "vibrational_free_energy_meV_per_atom": {"50 K": 32, "100 K": 29, "200 K": 11, "298 K": -18, "600 K": -149, "1000 K": -382}, "vibrational_entropy_J_per_K_mol_atoms": {"50 K": 3.0, "100 K": 10.4, "200 K": 23.5, "298 K": 32.5, "600 K": 49.3, "1000 K": 61.9}, "isochoric_heat_capacity_J_per_K_mol_atoms": {"50 K": 6.5, "100 K": 15.2, "200 K": 21.6, "298 K": 23.3, "600 K": 24.5, "1000 K": 24.8}, "isochoric_specific_heat_at_298_K_J_per_g_K": 0.366, "mean_on_site_force_constant_N_per_m": {"Ca": 65, "La": 120, "S": 89}, "rms_displacement_along_one_axis_at_298_K_Å": {"Ca": 0.111, "La": 0.085, "S": 0.093}, "rms_displacement_along_one_axis_at_0_K_Å": {"Ca": 0.056, "La": 0.036, "S": 0.053}, "rms_displacement_by_axis_at_298_K_Å": {"Ca": {"c": 0.138, "perpendicular to c": 0.096}, "La": {"c": 0.083, "perpendicular to c": 0.086}, "S": {"c": 0.094, "perpendicular to c": 0.093}}}, "structure": {"cell": {"a": 8.686, "c": 8.749}, "sites": [["Ca", "4a", 0, 0, 0], ["La", "8d", 0.3689, 0.25, 0.125], ["S", "16e", 0.0721, 0.181, 0.3041]], "relaxed_in": "r²SCAN", "starting_structure": "a calculated one from the Materials Project"}, "ground_state": {"method": "r²SCAN", "program": "dft", "energy_above_hull_meV_per_atom": 14, "magnetic_order": "none"}, "notes_on_the_results": {"notes": ["The zone's boundary is listed only where a wave doubles the cell. The softest mode there has 79% of its kinetic energy on La and 18% on S, and moves the atoms mostly perpendicular to c. La moves furthest.", "The spectrum has no gap wider than 6 cm⁻¹."]}, "run_times": {"this_property": ["r²SCAN single point, 13 runs (14 atoms, 4×4×4 k-mesh): 34 to 65 s each on 4 vCPUs (AMD EPYC), summing to 10 min.", "r²SCAN single point, 38 runs (28 atoms, 32 k-points): 19 to 32 s each on 16 vCPUs (AMD EPYC), summing to 15 min.", "r²SCAN DFPT permittivity and Born charges with their ground state (14 atoms, 45 k-points, further k-points of its own for the field's response): 39 s on 4 vCPUs (Intel Xeon 6975P-C).", "phonopy, phonon spectrum and thermal properties from given force constants (14 atoms): 3 s on 4 vCPUs (AMD EPYC).", "phonopy, phonon density of states from given force constants (14 atoms): 2 s on 4 vCPUs (AMD EPYC).", "phonopy, phonon dispersion from given force constants (14 atoms): 2 s on 4 vCPUs (AMD EPYC).", "Together these used 4.8 vCPU-hours."]}}